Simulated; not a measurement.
{"formula": "K2YGaI6", "space_group": "R3", "property": "Bader charges", "method": {"name": "r²SCAN+rVV10, with Bader's analysis of the density", "program": "our DFT code", "known_error": "In our tests on over 100 crystals, our DFT code's and VASP's mean charges of an element differed by 0.01 e in the median, and by about 0.3 e at most, in perchlorates, where our DFT code's match a calculation with all the electrons."}, "notes": ["A Bader charge is not an oxidation state: in a salt it's usually smaller, and in an alloy it also counts how the atoms share the space.", "Our own script averages the atoms' charges, and gives any maximum of the density on a bond between two like atoms of a non-metal or metalloid to those atoms.", "The values leave out spin–orbit coupling.", "The remaining notes are on the crystal's structure and ground state.", "The gap of a halide in r²SCAN+rVV10 is typically 25 to 35% too narrow, by our tests."], "structure": {"cell": {"a": 8.44, "c": 20.93}, "sites": [["K", "3a", 0, 0, 0], ["K", "3a", 0, 0, 0.4883], ["Y", "3a", 0, 0, 0.7024], ["Ga", "3a", 0, 0, 0.2079], ["I", "9b", 0.011, 0.4041, 0.4492], ["I", "9b", 0.069, 0.7128, 0.2829]], "relaxed_in": "r²SCAN+rVV10", "starting_structure": "a calculated one from the Alexandria database"}, "values": {"mean_charges_e": {"K": 0.85, "Y": 1.98, "Ga": 0.59, "I": -0.71}, "mean_basin_volumes_Å3": {"K": 23.4, "Y": 16.0, "Ga": 24.1, "I": 55.0}}, "ground_state": {"method": "r²SCAN+rVV10", "program": "our DFT code", "energy_above_hull_meV_per_atom": 66, "magnetic_order": "none"}, "notes_on_the_results": {"notes": ["The basins leave out 3% of the cell, where the density is under 0.001 electrons per bohr³."]}, "run_times": {"this_property": ["Our DFT code, r²SCAN+rVV10 single point with Bader charges (10 atoms, 98 k-points): 61 s on 4 vCPUs (Intel Xeon)."]}}